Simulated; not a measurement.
{"formula": "Ba3Al10GeO20", "space_group": "C2/m", "property": "relaxed structure and formation energy", "method": {"name": "r²SCAN", "program": "dft", "known_error": "On oxides and halides in our tests, it missed measured formation enthalpies by 0.07 eV per atom and volumes by 1% on average. Its competing phases and elements may have used any of our builds. Put on one zero, their energies agreed within 0.13 meV per atom in nine of ten, but about one magnetic run in fifty ended in another state."}, "notes": ["A learned potential took the relaxation's first steps, and DFT finished it. No distortion of lower symmetry was looked for, except any that an order of spins or orbitals brings, so the crystal may be unstable against one.", "The hull is built from a list of measured and predicted phases of these elements, in the same method. Most of those were relaxed by a learned potential and then loosely by DFT, which in a few left the potential's cell as it was.", "A label such as Ba1 counts that element's sites, in the structure's order.", "The formation energy is relative to bcc Ba, fcc Al, diamond Ge and O₂ molecules.", "Our list of phases has no other structure of this formula, so none was compared.", "The gap in r²SCAN is typically 20 to 30% too narrow, by our tests."], "structure": {"cell": {"a": 15.6, "b": 11.344, "c": 4.956, "beta": 107.66}, "sites": [["Ba", "2a", 0, 0, 0], ["Ba", "4i", 0.2785, 0, 0.2527], ["Al", "4h", 0, 0.366, 0.5], ["Al", "8j", 0.1359, 0.2888, 0.1656], ["Al", "8j", 0.1466, 0.14, 0.6609], ["Ge", "2b", 0, 0.5, 0], ["O", "4i", 0.1056, 0, 0.5364], ["O", "4i", 0.4376, 0, 0.6157], ["O", "8j", 0.0693, 0.3809, 0.8922], ["O", "8j", 0.0855, 0.2569, 0.4387], ["O", "8j", 0.138, 0.1526, 0.0039], ["O", "8j", 0.2392, 0.3572, 0.3091]], "relaxed_in": "r²SCAN", "before_relaxation": {"source": "a guess, made by putting other elements into another crystal's structure, and relaxing or resizing it with learned potentials", "space_group": "C2/m", "cell": {"a": 15.602, "b": 11.341, "c": 4.957, "beta": 107.74}, "sites": [["Ba", "2a", 0, 0, 0], ["Ba", "4i", 0.2786, 0, 0.2512], ["Al", "4h", 0, 0.3659, 0.5], ["Al", "8j", 0.136, 0.2886, 0.1654], ["Al", "8j", 0.1467, 0.1401, 0.6607], ["Ge", "2b", 0, 0.5, 0], ["O", "4i", 0.1055, 0, 0.5367], ["O", "4i", 0.4376, 0, 0.6167], ["O", "8j", 0.0695, 0.3811, 0.8921], ["O", "8j", 0.0853, 0.2569, 0.4377], ["O", "8j", 0.1382, 0.1525, 0.0037], ["O", "8j", 0.2392, 0.3571, 0.3099]]}}, "values": {"formation_energy_eV_per_atom": -3.211, "energy_above_hull_meV_per_atom": 0, "cohesive_energy_eV_per_atom": 6.23, "band_gap_eV": 5.24, "gap_is_direct": false, "least_direct_gap_eV": 5.36, "density_g_per_cm3": 4.27, "volume_Å3_per_atom": 12.29, "magnetic_order": "none", "dimensions_of_bonding": 3, "is_polar": false, "nearest_neighbours_Å": {"Al–O": 1.74, "Ge–O": 1.86, "Ba–O": 2.59}, "neighbours": {"Ba1": "8 O (2 at 2.67, 4 at 2.76 and 2 at 3.21 Å) [4 more O at 3.64 Å]", "Ba2": "9 O at 2.59 to 3.16 Å [1 more O at 3.40 Å]", "Al1": "6 O (2 at 1.91, 2 at 1.92 and 2 at 1.98 Å) [AlO₆ octahedron, angles 79 to 99°]", "Al2 and Al3": "4 O at 1.74 to 1.80 Å [AlO₄ tetrahedron, angles 104 to 116°]", "Ge": "6 O (2 at 1.86 and 4 at 1.91 Å) [GeO₆ octahedron, angles 83 to 97°]", "O1 and O6": "2 Al at 1.74 to 1.75 Å (130 to 147° apart) and 2 Ba (1 at 2.67 to 2.79 and 1 at 3.16 to 3.21 Å)", "O2": "1 Ge at 1.86 Å, 2 Al at 1.98 Å and 1 Ba at 2.59 Å", "O3": "2 Al at 1.77 and 1.92 Å, 1 Ge at 1.91 Å and 1 Ba at 3.00 Å", "O4": "3 Al (2 at 1.80 and 1 at 1.91 Å)", "O5": "2 Al at 1.75 Å (122° apart) and 2 Ba at 2.76 and 2.77 Å"}, "shortest_distances_of_other_pairs_Å": {"Al–Ge": 2.91, "Al–Al": 2.94, "Ba–Al": 3.42}, "lowest_mixture_of_other_formulas": [{"formula": "Ba7Al64O103", "space_group": "P-62m", "share_of_atoms": 0.476, "formation_energy_eV_per_atom": -3.324, "structure_is_from": "the Materials Project"}, {"formula": "Ba2Al6O11", "space_group": "Pnnm", "share_of_atoms": 0.377, "formation_energy_eV_per_atom": -3.328, "structure_is_by_analogy": true}, {"formula": "BaGeO3", "space_group": "C2/c", "share_of_atoms": 0.147, "formation_energy_eV_per_atom": -2.502, "structure_is_from": "OQMD"}], "energy_above_that_mixture_meV_per_atom": -7}, "notes_on_the_results": {"notes": ["Through its 8 O, Ba1 shares edges with 4 Ba and 4 Al, and corners with 8 Al. Through its 9 O, Ba2 shares edges with 3 Ba, 6 Al and 1 Ge, and corners with 6 Al and 1 Ge. Through its 6 O, Al1 shares edges with 2 Ba, 1 Al and 2 Ge, and corners with 6 Al (Al–O–Al 118 to 138°). Through its 4 O, Al2 shares an edge with 1 Ba, and corners with 3 Ba, 5 Al (Al–O–Al 110 to 147°) and 1 Ge. Through its 4 O, Al3 shares edges with 2 Ba, and corners with 2 Ba and 5 Al (Al–O–Al 110 to 147°). Through its 6 O, Ge shares edges with 2 Ba and 4 Al, and corners with 2 Ba and 4 Al.", "The relaxed crystal is itself among the listed phases, one built by analogy with a form of Ba₃Al₁₀TiO₂₀.", "No moments survive from a start with parallel spins.", "The band gap is indirect, from the zone-boundary point k = (1, 0, 0) to Γ. The least direct gap lies at Γ. Here k is in the reciprocal axes of the conventional cell."]}, "run_times": {"relaxation_and_ground_state": ["The learned potential PET-MAD, first guess at the structure, which DFT may not use (34 atoms): 16 s on 4 vCPUs (AMD EPYC).", "r²SCAN single point, 2 runs (34 atoms): 10 s (24 k-points, spin-polarised) and 19 s (96 k-points) on 16 vCPUs (AMD EPYC).", "r²SCAN relaxation (34 atoms, 24 k-points, 5 steps): 10 s on 16 vCPUs (AMD EPYC).", "r²SCAN single point with band energies, 3 runs (34 atoms, 24 k-points): from 11 s (bands at 19 k-points) to 20 s (bands at 76 k-points) on 16 vCPUs (AMD EPYC), summing to 42 s.", "Together these used 23 vCPU-minutes."]}}